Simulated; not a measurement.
{"subject": "BP with O on 1.56% of the P sites (6.7×10²⁰ cm⁻³)", "series": ["Dopants on 1.56% of the P sites of BP (6.7×10²⁰ cm⁻³)", "O on P in BP"], "host": {"name": "BP", "space_group": "F-43m", "conventional_vectors_ang": {"a": [4.536, 0.0, 0.0], "b": [0.0, 4.536, 0.0], "c": [0.0, 0.0, 4.536]}, "about": "Its lattice was relaxed beforehand in our DFT code, with r²SCAN.", "conduction_edge_at": "0.82 of the way from Γ to X", "valence_edge_at": "Γ"}, "cell": {"about": "One neutral dopant in a periodic cell with the undoped lattice, so the dopants form an ordered array, all of them substitutional, with no pairs, clusters or compensating defects. It doesn't show whether so much can be dissolved, or how much of it would be active in a real sample. In particular, one neutral dopant can't form a negative DX centre by taking another's electron.", "formula": "B64P63O", "nearest_dopants_apart_ang": 12.8, "vectors_ang": [[0.0, 9.072, 9.072], [9.072, 0.0, 9.072], [9.072, 9.072, 0.0]]}, "structure": {"method": "r²SCAN in VASP 6.6.1 (our patched build), on a k-mesh of 3×3×3, through Γ, with our own optimiser. PBEsol first relaxed 6 starts with no symmetry in a cell of 64 atoms: the dopant on its site, with its neighbours moved out or in, with a bond broken in either of two ways, and shaken. r²SCAN then relaxed the lowest few there, each with the symmetry that it nearly had, and the best once more with no symmetry and a bond stretched. The lowest, and up to three others that might be lower at this concentration, were then relaxed in this cell. A form with less symmetry is taken only if it's lower by about 0.03 eV. In r²SCAN, a dopant whose valence differs from the replaced atom's began with a moment, and unless one is given lost it, or was lower without it. A hybrid's own relaxation, which wasn't run, might trap a carrier that this leaves free.", "site": "P site, beside 4 B", "point_group": "3m", "keeps_the_site's_symmetry": false, "dopant's_move_ang": 0.44, "bonds_ang": ["B 1.654", "B 1.654", "B 1.654", "B 2.688"], "moment_bohr_magnetons": 1.0, "the_replaced_atom's_bonds_ang": ["B 1.964", "B 1.964", "B 1.964", "B 1.964"], "atoms_near_the_dopant_ang": ["O 0.000 0.000 0.000", "B 0.812 0.812 -1.189", "B 0.812 -1.189 0.812", "B -1.189 0.812 0.812", "B -1.552 -1.552 -1.552", "P 2.020 2.020 -0.221", "P 2.020 -0.221 2.020", "P -0.221 2.020 2.020", "P -0.271 -2.459 1.961", "P -0.271 1.961 -2.459", "P 1.961 -0.271 -2.459", "P 1.961 -2.459 -0.271", "P -2.459 -0.271 1.961", "P -2.459 1.961 -0.271", "B 3.169 0.897 0.897", "B 0.897 3.169 0.897", "B 0.897 0.897 3.169", "P -2.542 -2.541 -0.276", "P -2.542 -0.276 -2.541", "P -0.276 -2.541 -2.541", "B 3.149 -1.387 -1.387", "B -1.387 -1.387 3.150", "B -1.387 3.150 -1.387", "B 0.866 -1.393 -3.644", "B 0.866 -3.644 -1.393", "B -1.394 -3.644 0.866", "B -1.394 0.866 -3.645", "B -3.645 -1.394 0.866", "B -3.645 0.866 -1.394"]}, "lattice_strain": {"method": "r²SCAN in VASP 6.6.1 (our patched build): the doped cell's stress, less the undoped cell's and corrected for the plane waves' cutoff and the forces left on its atoms, over the host's stiffness. This is the strain that would free the cell, to first order, averaged over the dopant's orientations. It includes the free carriers' own effect. The bands below are at the undoped lattice, and the gap's further change is the undoped host's under this strain, in r²SCAN.", "known_error": "Against measured lattices, for 17 dopants in Si, Ge, diamond, GaAs, GaSb and two oxides, the median error in the strain over the dopants' density was 0.25 Å³, or 9%, with every sign right, which passed our check. In those oxides, Nb's in SrTiO₃ was 1% too large, and Sn's in In₂O₃ 37% too small. It has no layered host.", "mean_linear_strain_percent": -0.142, "linear_strain_over_the_dopants'_density_ang3": -2.13, "gap's_further_change_eV": -0.006}, "bands": {"method": "Each method is a self-consistent run in VASP 6.6.1 (our patched build) on the structure above, with a Gaussian smearing of 0.08 eV and no spin–orbit coupling. Our own script unfolds its orbitals by projecting them on the host's Bloch states. A doped cell's band edge is where most of the weight of the host's edge state has gone, so the dopant's own states may lie in the gap beyond it. Where the dopant splits degenerate states, an edge or valley is the mean of those that fold onto one k-point of the cell. Changes are from the same cell with no dopant, and an edge's own shift is against the mean potential at the cores of the host's atoms beyond the dopant's neighbours. A share on an atom is that of the weight within all the atoms' spheres. Carriers count as free where over half of their orbital (or 35%, if that gives a whole number of them) lies on the host's few states nearest the edge, or nearly all on its nearest dozen, and the edge itself holds some. Two filled orbitals that share one such state evenly count as one. The plane waves reach 430 eV, with the PAW files B_GW, O_GW and P_GW. The array folds host states near the conduction edge onto each other, and the dopant's self-consistent potential mixes them. The scattering potential is the root-mean-square matrix element between those that first become nearly level, about 0.04 eV from the edge and 0.69 Å⁻¹ apart, times the cell's volume. Where a second band is nearly level at the same wavevector, the mean includes the element with it too, which may be zero by symmetry. In the Born approximation the rate of scattering between them goes as its square. It isn't a mobility, and says nothing of scattering between other states. It's left out where the dopant mixes them strongly with further levels. Levels are from the doped cell's valence edge, and their ranges are over the k-points that were run. The dopant's own are the states with over a quarter of their weight on it, within the energies that were looked at.", "known_error": "Which of a dopant's carriers are bound, and its own levels, weren't checked against measurements, and one dopant in a cell can't be a mixture of charge states. Mo on 6.25% of In₂O₃'s In sites has no free electrons here in HSE06, though measured Mo-doped films have 2 to 5×10²⁰ cm⁻³. In our tests on F in ZnO and Al in Si, a cutoff of 620 eV with finer grids moved the meta-GGAs' change of gap, Fermi level and mass by at most 1%. For Al in 54 atoms of Si, a finer k-mesh moved HSE06's by 3%, 1% and under 1%. The array's shape matters. For 147 dopants in two shapes of cell, scaled to one concentration, r²SCAN's change of gap differed by a median of 0.012 eV (28% of it), and for one in ten by over 0.04 eV, or more than its own size.", "r²SCAN, a meta-GGA": {"k_mesh": "3×3×3, through Γ", "spin": "It was started with a moment, and the array's moments are all parallel. An edge's level is the two spins' mean.", "outcome": "It gives no free carriers.", "moment_bohr_magnetons": {"cell": 1.0, "in_the_dopant's_sphere": 0.04, "in_its_neighbours'": 0.32}, "undoped_gap_eV": 1.412, "gap_change_eV": 0.039, "conduction_edge": {"shift_eV": -0.018, "weight_kept_percent": 61, "on_the_dopant_percent": 1.8, "split_in_the_minority_spin_between": [{"shift_eV": -0.074, "weight_percent": 61}, {"shift_eV": 0.127, "weight_percent": 27}, {"shift_eV": 0.399, "weight_percent": 10}], "minority_spin_over_majority_eV": -0.112}, "valence_edge": {"shift_eV": -0.057, "weight_kept_percent": 88, "on_the_dopant_percent": 1.0, "split_in_the_majority_spin_between": [{"shift_eV": -0.107, "weight_percent": 23}, {"shift_eV": -0.057, "weight_percent": 64}, {"shift_eV": 0.328, "weight_percent": 9}], "minority_spin_over_majority_eV": 0.028}, "gap_between_the_cell's_filled_and_empty_bands_at_the_k_points_run_eV": 0.619, "scattering_potential_for_electrons_eV_ang3": 100.0, "impurity_bands_in_the_gap": [{"spin": "majority", "mean_eV": 0.54, "range_eV": [0.38, 0.6], "filled_percent": 100, "on_the_dopant_percent": 6, "on_its_neighbours_percent": 41, "can_hold_electrons": 1}], "energies_looked_at_eV": [-1.2, 4.3], "notes": ["The cell's own gap is narrower than that between these edges, since other states lie between them."]}, "TASK, a meta-GGA made for band gaps": {"k_mesh": "3×3×3, through Γ", "spin": "It was started with a moment, and the array's moments are all parallel. An edge's level is the two spins' mean.", "outcome": "It gives no free carriers.", "moment_bohr_magnetons": {"cell": 1.0, "in_the_dopant's_sphere": 0.03, "in_its_neighbours'": 0.35}, "undoped_gap_eV": 1.481, "gap_change_eV": 0.065, "conduction_edge": {"shift_eV": -0.004, "weight_kept_percent": 70, "on_the_dopant_percent": 1.2, "split_in_the_minority_spin_between": [{"shift_eV": -0.043, "weight_percent": 70}, {"shift_eV": 0.137, "weight_percent": 22}], "minority_spin_over_majority_eV": -0.079}, "valence_edge": {"shift_eV": -0.069, "weight_kept_percent": 86, "on_the_dopant_percent": 1.0, "split_in_the_majority_spin_between": [{"shift_eV": -0.141, "weight_percent": 22}, {"shift_eV": -0.069, "weight_percent": 64}, {"shift_eV": 0.343, "weight_percent": 10}], "minority_spin_over_majority_eV": 0.037}, "gap_between_the_cell's_filled_and_empty_bands_at_the_k_points_run_eV": 0.778, "scattering_potential_for_electrons_eV_ang3": 94.0, "impurity_bands_in_the_gap": [{"spin": "majority", "mean_eV": 0.55, "range_eV": [0.41, 0.6], "filled_percent": 100, "on_the_dopant_percent": 6, "on_its_neighbours_percent": 40, "can_hold_electrons": 1}], "energies_looked_at_eV": [-0.8, 4.6], "notes": ["The cell's own gap is narrower than that between these edges, since other states lie between them."]}, "LAK, a meta-GGA made for gaps and bonding": {"k_mesh": "3×3×3, through Γ", "spin": "It was started with a moment, and the array's moments are all parallel. An edge's level is the two spins' mean.", "outcome": "It gives no free carriers.", "moment_bohr_magnetons": {"cell": 1.0, "in_the_dopant's_sphere": 0.04, "in_its_neighbours'": 0.33}, "undoped_gap_eV": 1.77, "gap_change_eV": 0.025, "conduction_edge": {"shift_eV": -0.028, "weight_kept_percent": 57, "on_the_dopant_percent": 1.9, "split_in_the_minority_spin_between": [{"shift_eV": -0.081, "weight_percent": 57}, {"shift_eV": 0.114, "weight_percent": 31}, {"shift_eV": 0.389, "weight_percent": 10}], "minority_spin_over_majority_eV": -0.106}, "valence_edge": {"shift_eV": -0.052, "weight_kept_percent": 91, "on_the_dopant_percent": 1.0, "minority_spin_over_majority_eV": 0.024}, "gap_between_the_cell's_filled_and_empty_bands_at_the_k_points_run_eV": 0.808, "scattering_potential_for_electrons_eV_ang3": 100.0, "impurity_bands_in_the_gap": [{"spin": "majority", "mean_eV": 0.7, "range_eV": [0.55, 0.75], "filled_percent": 100, "on_the_dopant_percent": 6, "on_its_neighbours_percent": 43, "can_hold_electrons": 1}], "energies_looked_at_eV": [-1.2, 4.7], "notes": ["The cell's own gap is narrower than that between these edges, since other states lie between them."]}, "no_result": {"HSE06": "It wasn't run in this cell."}, "agreement": "The methods agree on the number of free carriers. At the undoped lattice the gap widens in r²SCAN, TASK and LAK."}, "run_times": ["PBEsol relaxation of a doped cell in VASP, 6 runs (64 atoms): 145 to 447 s each on 8 vCPUs (AMD EPYC, Intel Xeon).", "r²SCAN relaxation of a doped cell in VASP, 2 runs (64 atoms): 428 to 960 s each on 16 vCPUs (AMD EPYC, Intel Xeon).", "r²SCAN relaxation of a doped cell in VASP, 3 runs (64 to 128 atoms): 1,382 to 2,976 s each on 32 vCPUs (AMD EPYC).", "r²SCAN bands of the doped cell in VASP (128 atoms): 1,953 s on 32 vCPUs (Intel Xeon).", "r²SCAN bands of the undoped cell in VASP (128 atoms): 743 s on 32 vCPUs (AMD EPYC).", "TASK bands of the doped cell in VASP (128 atoms): 1,889 s on 32 vCPUs (Intel Xeon).", "TASK bands of the undoped cell in VASP (128 atoms): 722 s on 32 vCPUs (Intel Xeon).", "LAK bands of the doped cell in VASP (128 atoms): 1,443 s on 32 vCPUs (Intel Xeon).", "LAK bands of the undoped cell in VASP (128 atoms): 810 s on 32 vCPUs (Intel Xeon).", "r²SCAN stress of the doped cell in VASP (128 atoms): 2,828 s on 32 vCPUs (AMD EPYC).", "r²SCAN stress of the undoped cell in VASP (128 atoms): 593 s on 32 vCPUs (AMD EPYC)."]}